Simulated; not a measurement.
{"material": "NiB on AlGaN₂(000-1)", "family": "contacts to nitride semiconductors", "design": {"semiconductor": "AlGaN2", "face": "(000-1)", "contact": "NiB"}, "name": "NiB on AlGaN₂(000-1)", "semiconductor": "AlGaN2", "semiconductor_face": "(000-1)", "contact": "NiB", "contact_structure": "relaxed from COD 9008947", "contact_space_group": "Cmcm", "spin": "none, so any magnetic order is left out", "terminating_element": null, "segregated_element": null, "method": "Periodic cells of alternating semiconductor and contact, each with two interfaces and its own orientation of the contact, which takes the strain. The learned potential PET-MAD chose each cell's endings and arrangement. Our DFT code then relaxed all but the semiconductor's middle in r²SCAN (PAW, 480 eV). A barrier joins r²SCAN's Fermi level to the bulk's HSE06 band edges through the electrostatic potential in that middle, with spin–orbit coupling in the valence edge. It is the named face's, and the interface energy is the mean of that face's and the opposite one's. The interface energy is against the bulk semiconductor and the strained contact, whose strain energy is the learned potential's, at the chemical potentials given, which are in the middle of any range that is left free, and against the pure element for any added atoms. That with no reservoir has each cell at the potentials that favour it least, of those that the two crystals allow with the difference between the two mixed elements held as given. A relaxation has settled once its forces are under 0.12 eV/Å and the next step promises under 0.03 eV, or once they are under 0.35 eV/Å and two steps have gained under 0.03 eV.", "check_against_measurements": {"summary": "This method failed its comparison with measurements on such contacts. Against published electron barriers of 13 contacts on GaN and AlN, it was 1.16 eV off (root mean square), though studies of n-type and p-type layers differ by more than that among themselves. Within one study, the difference between two contacts was 1.00 eV off, which is worse than the 0.42 eV of predicting none. AlGaN₂, BN, most compounds and interface energies are unchecked. That comparison came before the search was made to favour stoichiometric faces, and a rerun of most of its cases was still worse than predicting none. The calculated gaps of GaN and AlN are 3.15 and 5.61 eV, against a measured 3.43 (Liu et al., MRS Proceedings) and 6.02 (Physical Review B 82, 075208, 2010). So these values are this method's, and aren't known to be a real contact's.", "properties": {}}, "notes": ["across this face the ordered alloy is a stack of pure planes, and each face is tried with only three of its four endings, so which parent compound's layer the contact meets, and a surplus of up to a plane, needn't be a preference", "on this polar face the barrier is rough, as the potential's slope in the semiconductor's middle is followed in a straight line to the face", "every interface is clean and at 0 K; the search lets the outer 3 to 4 Å of each crystal mix, which for a reactive metal can take up most or all of the contact, as that may be only 11 Å thick", "the search is short and can miss the lowest arrangement, and the barriers have no image lowering or band bending", "the k-mesh is shifted to leave out the zone's centre, so states at a band's very edge aren't sampled; a negative barrier means that the Fermi level lies in the band, and its size is rough", "VASP supplied the band edges' small steps from the k-mesh to the true extrema, and the spin–orbit shift", "the two mixed elements' chemical potentials differ as the energies of formation of AlN and GaN do, or as nearly as the contact allows", "in choosing the cells, any more or less N than a stoichiometric face has was priced at whichever end of the semiconductor's range of chemical potentials favours it least", "AlGaN₂ is an ordered crystal, which stands for the alloy with equal parts", "the search could add or remove outer atoms, so the element that meets the contact needn't be the one that usually ends this face"], "caution": "Some of these results are doubtful; see the notes after them.", "electron_barrier_eV": 1.52, "hole_barrier_eV": 2.66, "hse06_band_gap_eV": 4.18, "interface_energy_J_per_m2": 1.48, "interface_energy_with_no_reservoir_J_per_m2": 1.8, "values_are": "means over the cells", "cells_without_a_result": 0, "barrier_standard_error_eV": 0.21, "barrier_standard_error_is": "from these cells' scatter", "chemical_potentials_against_the_elements_eV": {"Al": -2.6, "Ga": -0.65, "N": -0.65, "Ni": -0.25, "B": -0.25}, "cells": [{"contact_face": "(021)", "contact_strains_percent": [0.3, -6.6], "area_angstrom2": 51.4, "formula": "Al30B44Ga24N54Ni48", "electron_barrier_eV": 1.41, "hole_barrier_eV": 2.77, "interface_energy_J_per_m2": 1.65, "rough_electron_barrier_at_the_opposite_face_eV": 1.57, "k_mesh": [6, 4, 1], "largest_force_eV_per_angstrom": 0.021, "relaxation_settled": true, "thickest_mixed_layer_angstrom": 0.0, "contact_atoms": 92, "contact_atoms_over_3.6_angstrom_from_the_semiconductors": 66, "structure_from_the_learned_potential": {"lattice_angstrom": [[4.718, 2.724, 0.0], [-4.718, 8.172, 0.0], [0.204, -1.36, 37.572]], "species": ["Ni", "Ni", "Ni", "Ni", "Ni", "Ni", "Ni", "Ni", "B", "B", "B", "B", "B", "B", "B", "Ni", "Ni", "Ni", "Ni", "Ni", "Ni", "Ni", "Ni", "B", "Al", "Al", "Al", "Al", "Al", "Al", "N", "N", "N", "N", "N", "N", "Ga", "Ga", "Ga", "Ga", "Ga", "Ga", "N", "N", "N", "N", "N", "N", "Al", "Al", "Al", "Al", "Al", "Al", "N", "N", "N", "N", "N", "N", "Ga", "Ga", "Ga", "Ga", "Ga", "Ga", "N", "N", "N", "N", "N", "N", "Al", "Al", "Al", "Al", "Al", "Al", "N", "N", "N", "N", "N", "N", "Ga", "Ga", "Ga", "Ga", "Ga", "Ga", "N", "N", "N", "N", "N", "N", "Al", "Al", "Al", "Al", "Al", "Al", "N", "N", "N", "N", "N", "N", "Ga", "Ga", "Ga", "Ga", "Ga", "Ga", "N", "N", "N", "N", "N", "N", "Al", "Al", "Al", "Al", "Al", "Al", "N", "N", "N", "N", "N", "N", "B", "B", "B", "B", "Ni", "Ni", "Ni", "Ni", "Ni", "Ni", "Ni", "Ni", "B", "B", "B", "B", "B", "B", "B", "B", "Ni", "Ni", "Ni", "Ni", "Ni", "Ni", "Ni", "Ni", "B", "B", "B", "B", "B", "B", "B", "B", "Ni", "Ni", "Ni", "Ni", "Ni", "Ni", "Ni", "Ni", "B", "B", "B", "B", "B", "B", "B", "B", "Ni", "Ni", "Ni", "Ni", "Ni", "Ni", "Ni", "Ni", "B", "B", "B", "B", "B", "B", "B", "B"], "cartesian_positions_angstrom": [[-0.163, 6.313, -15.17], [-2.528, 4.944, -15.156], [3.352, 2.92, -15.115], [0.994, 1.566, -15.122], [-2.435, 7.503, -15.023], [-1.236, 2.709, -14.972], [-0.05, 8.849, -14.909], [1.108, 4.084, -14.934], [-0.765, 4.563, -14.117], [1.631, 5.968, -14.064], [-1.956, 9.314, -14.059], [-4.232, 7.974, -14.057], [0.773, 7.473, -13.5], [-0.442, 1.325, -13.459], [1.906, 2.68, -13.381], [-1.095, 7.859, -12.875], [-3.357, 6.518, -12.799], [2.44, 4.528, -12.856], [0.058, 3.121, -12.825], [0.076, 5.708, -12.778], [3.765, 2.259, -12.715], [-2.113, 4.408, -12.65], [1.354, 0.89, -12.591], [-1.602, 6.268, -11.757], [1.586, 2.751, -10.592], [-1.555, 2.753, -10.574], [-1.574, 8.263, -10.537], [1.48, 8.133, -10.48], [0.011, 10.874, -10.476], [0.062, 5.376, -10.429], [-1.584, 6.357, -10.003], [1.569, 0.934, -9.934], [3.152, 3.646, -9.947], [1.578, 6.353, -9.882], [0.023, 3.598, -9.882], [-0.01, 9.074, -9.847], [3.141, 3.637, -7.953], [1.587, 6.35, -7.91], [1.568, 0.921, -7.929], [0.007, 3.607, -7.914], [-0.005, 9.083, -7.892], [-1.577, 6.356, -7.893], [-0.004, 5.443, -7.301], [-0.003, 0.01, -7.288], [-1.584, 8.167, -7.29], [1.576, 8.17, -7.282], [1.586, 2.724, -7.274], [3.148, 5.44, -7.272], [1.573, 8.17, -5.368], [-1.576, 8.171, -5.372], [3.149, 5.443, -5.371], [0.002, 5.445, -5.378], [-0.001, 0.006, -5.378], [1.579, 2.725, -5.371], [-0.002, 9.081, -4.824], [-3.145, 9.079, -4.816], [1.572, 6.353, -4.82], [-1.572, 6.354, -4.822], [3.147, 3.63, -4.81], [0.002, 3.632, -4.818], [0.0, 9.08, -2.846], [-3.145, 9.08, -2.846], [1.573, 6.356, -2.846], [-1.573, 6.356, -2.846], [3.145, 3.632, -2.846], [0.0, 3.632, -2.846], [1.573, 8.172, -2.178], [-1.573, 8.172, -2.178], [3.145, 5.448, -2.178], [0.0, 5.448, -2.178], [0.0, 0.0, -2.178], [1.573, 2.724, -2.178], [1.573, 8.172, -0.286], [-1.573, 8.172, -0.286], [3.145, 5.448, -0.286], [0.0, 5.448, -0.286], [0.0, 0.0, -0.286], [1.573, 2.724, -0.286], [0.0, 9.08, 0.286], [-3.145, 9.08, 0.286], [1.573, 6.356, 0.286], [-1.573, 6.356, 0.286], [3.145, 3.632, 0.286], [0.0, 3.632, 0.286], [0.0, 9.08, 2.252], [-3.145, 9.08, 2.252], [1.573, 6.356, 2.252], [-1.573, 6.356, 2.252], [3.145, 3.632, 2.252], [0.0, 3.632, 2.252], [1.573, 8.172, 2.919], [-1.573, 8.172, 2.919], [3.145, 5.448, 2.919], [0.0, 5.448, 2.919], [0.0, 0.0, 2.919], [1.573, 2.724, 2.919], [1.573, 8.176, 4.804], [-1.566, 8.175, 4.806], [3.145, 5.446, 4.8], [-0.002, 5.447, 4.804], [0.003, -0.001, 4.805], [1.573, 2.724, 4.804], [0.004, 9.083, 5.411], [-3.142, 9.078, 5.39], [1.571, 6.357, 5.385], [-1.574, 6.359, 5.395], [3.148, 3.63, 5.394], [-0.005, 3.628, 5.391], [1.566, 6.356, 7.325], [-3.135, 9.08, 7.332], [-0.018, 3.621, 7.337], [-1.573, 6.364, 7.343], [3.148, 3.631, 7.341], [0.015, 9.091, 7.369], [-0.001, 5.439, 8.003], [1.563, 2.722, 8.007], [3.117, 5.445, 8.035], [-1.566, 8.184, 8.042], [1.586, 8.157, 8.047], [0.016, 0.024, 8.051], [-0.075, 5.461, 9.865], [1.626, 2.745, 9.869], [3.061, 5.354, 9.913], [-1.539, 8.13, 9.922], [-3.048, 5.457, 9.93], [-0.014, 0.092, 9.936], [-0.065, 3.594, 10.379], [0.069, 9.131, 10.404], [-1.532, 6.373, 10.505], [3.121, 3.605, 10.506], [1.496, 6.31, 10.534], [1.65, 0.953, 10.54], [-0.136, 3.464, 11.773], [0.246, 9.144, 11.794], [1.218, 6.269, 11.984], [1.826, 1.181, 11.987], [2.517, 3.162, 12.672], [-0.857, 6.659, 12.68], [1.345, 8.105, 13.075], [0.177, 1.99, 13.075], [2.785, 5.923, 13.218], [-3.376, 7.819, 13.223], [0.364, 4.502, 13.282], [-0.931, 9.201, 13.288], [0.867, 6.311, 13.79], [1.969, 1.498, 13.792], [-1.478, 5.008, 13.858], [4.268, 2.882, 13.857], [3.425, 4.331, 14.417], [-2.313, 6.467, 14.42], [-0.122, 7.699, 14.442], [1.258, 3.048, 14.442], [1.672, 4.892, 15.338], [-1.924, 8.264, 15.341], [-0.685, 3.49, 15.36], [0.47, 9.605, 15.365], [1.771, 7.395, 15.485], [-0.589, 5.999, 15.51], [0.579, 1.259, 15.488], [2.968, 2.605, 15.511], [3.449, 4.472, 16.316], [1.11, 3.118, 16.31], [-2.447, 6.516, 16.317], [-0.105, 7.865, 16.31], [2.593, 5.976, 16.871], [0.234, 4.598, 16.88], [-3.322, 8.01, 16.874], [-0.949, 9.365, 16.882], [4.258, 3.077, 17.674], [1.899, 1.709, 17.658], [-1.645, 5.121, 17.67], [0.721, 6.479, 17.656], [0.837, 8.992, 17.895], [-1.52, 7.634, 17.899], [-0.336, 2.863, 17.892], [2.022, 4.229, 17.899], [2.51, 6.113, 18.7], [0.143, 4.748, 18.701], [-3.394, 8.152, 18.708], [-1.034, 9.516, 18.709], [1.646, 7.593, 19.242], [-0.707, 6.234, 19.243], [0.475, 1.463, 19.249], [2.828, 2.822, 19.248], [3.321, 4.703, 20.052], [0.957, 3.343, 20.058], [-2.58, 6.748, 20.045], [-0.222, 8.111, 20.067], [-0.102, 10.626, 20.288], [-2.457, 9.262, 20.285], [-1.284, 4.503, 20.276], [1.082, 5.858, 20.256], [1.563, 7.725, 21.085], [-0.776, 6.374, 21.087], [0.396, 1.609, 21.084], [2.743, 2.96, 21.085], [0.697, 9.231, 21.636], [-1.647, 7.874, 21.641], [-0.478, 3.112, 21.627], [1.889, 4.46, 21.629]]}, "structure_relaxed_in_r2scan": {"lattice_angstrom": [[4.718, 2.724, 0.0], [-4.718, 8.172, 0.0], [0.17, -1.352, 37.56]], "species": ["Ni", "Ni", "Ni", "Ni", "Ni", "Ni", "Ni", "Ni", "B", "B", "B", "B", "B", "B", "B", "Ni", "Ni", "Ni", "Ni", "Ni", "Ni", "Ni", "Ni", "B", "Al", "Al", "Al", "Al", "Al", "Al", "N", "N", "N", "N", "N", "N", "Ga", "Ga", "Ga", "Ga", "Ga", "Ga", "N", "N", "N", "N", "N", "N", "Al", "Al", "Al", "Al", "Al", "Al", "N", "N", "N", "N", "N", "N", "Ga", "Ga", "Ga", "Ga", "Ga", "Ga", "N", "N", "N", "N", "N", "N", "Al", "Al", "Al", "Al", "Al", "Al", "N", "N", "N", "N", "N", "N", "Ga", "Ga", "Ga", "Ga", "Ga", "Ga", "N", "N", "N", "N", "N", "N", "Al", "Al", "Al", "Al", "Al", "Al", "N", "N", "N", "N", "N", "N", "Ga", "Ga", "Ga", "Ga", "Ga", "Ga", "N", "N", "N", "N", "N", "N", "Al", "Al", "Al", "Al", "Al", "Al", "N", "N", "N", "N", "N", "N", "B", "B", "B", "B", "Ni", "Ni", "Ni", "Ni", "Ni", "Ni", "Ni", "Ni", "B", "B", "B", "B", "B", "B", "B", "B", "Ni", "Ni", "Ni", "Ni", "Ni", "Ni", "Ni", "Ni", "B", "B", "B", "B", "B", "B", "B", "B", "Ni", "Ni", "Ni", "Ni", "Ni", "Ni", "Ni", "Ni", "B", "B", "B", "B", "B", "B", "B", "B", "Ni", "Ni", "Ni", "Ni", "Ni", "Ni", "Ni", "Ni", "B", "B", "B", "B", "B", "B", "B", "B"], "cartesian_positions_angstrom": [[-0.147, 6.317, -15.164], [-2.499, 4.954, -15.152], [3.369, 2.95, -15.099], [1.013, 1.581, -15.106], [-2.405, 7.506, -15.032], [-1.214, 2.728, -14.978], [-0.025, 8.847, -14.891], [1.125, 4.105, -14.926], [-0.733, 4.557, -14.123], [1.644, 5.992, -14.052], [-1.922, 9.326, -14.079], [-4.211, 7.974, -14.073], [0.781, 7.496, -13.457], [-0.424, 1.332, -13.48], [1.943, 2.706, -13.407], [-1.101, 7.854, -12.878], [-3.318, 6.539, -12.808], [2.463, 4.564, -12.864], [0.095, 3.125, -12.833], [0.071, 5.726, -12.771], [3.784, 2.267, -12.723], [-2.082, 4.463, -12.664], [1.364, 0.934, -12.622], [-1.587, 6.289, -11.735], [1.578, 2.74, -10.594], [-1.56, 2.75, -10.593], [-1.58, 8.283, -10.559], [1.485, 8.137, -10.504], [0.013, 10.889, -10.499], [0.07, 5.369, -10.455], [-1.581, 6.363, -9.985], [1.568, 0.932, -9.895], [3.143, 3.644, -9.933], [1.577, 6.354, -9.879], [0.012, 3.597, -9.872], [-0.008, 9.082, -9.857], [3.135, 3.635, -7.969], [1.583, 6.351, -7.93], [1.565, 0.918, -7.938], [0.002, 3.606, -7.93], [-0.007, 9.083, -7.918], [-1.578, 6.358, -7.942], [-0.01, 5.446, -7.293], [-0.009, 0.007, -7.275], [-1.582, 8.162, -7.281], [1.578, 8.174, -7.279], [1.58, 2.724, -7.261], [3.142, 5.439, -7.263], [1.572, 8.171, -5.381], [-1.577, 8.168, -5.382], [3.145, 5.443, -5.378], [-0.004, 5.447, -5.388], [-0.004, 0.004, -5.384], [1.575, 2.724, -5.376], [-0.003, 9.079, -4.811], [-3.146, 9.078, -4.805], [1.569, 6.354, -4.81], [-1.575, 6.353, -4.806], [3.144, 3.63, -4.798], [-0.002, 3.634, -4.807], [0.0, 9.08, -2.846], [-3.145, 9.08, -2.846], [1.573, 6.356, -2.846], [-1.573, 6.356, -2.846], [3.145, 3.632, -2.846], [0.0, 3.632, -2.846], [1.573, 8.172, -2.178], [-1.573, 8.172, -2.178], [3.145, 5.448, -2.178], [0.0, 5.448, -2.178], [0.0, 0.0, -2.178], [1.573, 2.724, -2.178], [1.573, 8.172, -0.286], [-1.573, 8.172, -0.286], [3.145, 5.448, -0.286], [0.0, 5.448, -0.286], [0.0, 0.0, -0.286], [1.573, 2.724, -0.286], [0.0, 9.08, 0.286], [-3.145, 9.08, 0.286], [1.573, 6.356, 0.286], [-1.573, 6.356, 0.286], [3.145, 3.632, 0.286], [0.0, 3.632, 0.286], [0.0, 9.08, 2.252], [-3.145, 9.08, 2.252], [1.573, 6.356, 2.252], [-1.573, 6.356, 2.252], [3.145, 3.632, 2.252], [0.0, 3.632, 2.252], [1.573, 8.172, 2.919], [-1.573, 8.172, 2.919], [3.145, 5.448, 2.919], [0.0, 5.448, 2.919], [0.0, 0.0, 2.919], [1.573, 2.724, 2.919], [1.573, 8.173, 4.813], [-1.567, 8.171, 4.815], [3.143, 5.443, 4.809], [-0.003, 5.444, 4.812], [0.002, -0.004, 4.813], [1.572, 2.721, 4.812], [0.005, 9.08, 5.404], [-3.142, 9.075, 5.382], [1.571, 6.354, 5.379], [-1.574, 6.356, 5.39], [3.147, 3.627, 5.389], [-0.005, 3.625, 5.382], [1.565, 6.35, 7.334], [-3.134, 9.074, 7.337], [-0.02, 3.613, 7.342], [-1.572, 6.357, 7.354], [3.148, 3.623, 7.352], [0.019, 9.086, 7.378], [0.0, 5.429, 7.986], [1.561, 2.713, 7.989], [3.118, 5.438, 8.016], [-1.563, 8.179, 8.02], [1.588, 8.151, 8.035], [0.02, 0.017, 8.038], [-0.07, 5.454, 9.867], [1.618, 2.732, 9.868], [3.055, 5.346, 9.914], [-1.537, 8.128, 9.916], [-3.042, 5.445, 9.94], [-0.013, 0.086, 9.944], [-0.071, 3.584, 10.365], [0.073, 9.126, 10.388], [-1.524, 6.374, 10.472], [3.111, 3.595, 10.476], [1.496, 6.302, 10.507], [1.657, 0.944, 10.522], [-0.142, 3.449, 11.767], [0.256, 9.104, 11.783], [1.226, 6.248, 11.974], [1.86, 1.176, 11.982], [2.547, 3.136, 12.651], [-0.836, 6.625, 12.65], [1.35, 8.081, 13.036], [0.208, 1.986, 13.038], [2.792, 5.919, 13.194], [-3.363, 7.82, 13.206], [0.386, 4.49, 13.244], [-0.917, 9.181, 13.253], [0.871, 6.293, 13.795], [1.992, 1.495, 13.799], [-1.467, 5.009, 13.832], [4.274, 2.88, 13.832], [3.435, 4.351, 14.379], [-2.325, 6.473, 14.386], [-0.109, 7.705, 14.424], [1.258, 3.05, 14.422], [1.668, 4.904, 15.307], [-1.92, 8.279, 15.314], [-0.68, 3.51, 15.325], [0.459, 9.614, 15.334], [1.772, 7.41, 15.445], [-0.6, 6.014, 15.487], [0.572, 1.274, 15.451], [2.969, 2.628, 15.481], [3.441, 4.495, 16.278], [1.106, 3.141, 16.286], [-2.454, 6.539, 16.279], [-0.113, 7.883, 16.287], [2.59, 5.997, 16.839], [0.228, 4.619, 16.854], [-3.33, 8.028, 16.843], [-0.957, 9.385, 16.859], [4.253, 3.095, 17.645], [1.892, 1.727, 17.625], [-1.656, 5.139, 17.638], [0.714, 6.504, 17.626], [0.829, 9.015, 17.873], [-1.532, 7.652, 17.881], [-0.344, 2.882, 17.865], [2.019, 4.249, 17.871], [2.502, 6.13, 18.684], [0.137, 4.767, 18.68], [-3.4, 8.174, 18.694], [-1.045, 9.536, 18.693], [1.637, 7.611, 19.222], [-0.714, 6.252, 19.214], [0.468, 1.482, 19.23], [2.82, 2.845, 19.222], [3.307, 4.726, 20.022], [0.953, 3.366, 20.021], [-2.586, 6.766, 20.02], [-0.231, 8.129, 20.031], [-0.114, 10.643, 20.291], [-2.462, 9.286, 20.295], [-1.292, 4.528, 20.27], [1.067, 5.88, 20.254], [1.549, 7.742, 21.075], [-0.781, 6.398, 21.082], [0.388, 1.631, 21.066], [2.73, 2.984, 21.072], [0.687, 9.244, 21.624], [-1.652, 7.893, 21.628], [-0.484, 3.127, 21.599], [1.875, 4.483, 21.623]]}}, {"contact_face": "(010)", "contact_strains_percent": [6.1, -6.6], "area_angstrom2": 34.3, "formula": "Al16B26Ga16N36Ni24", "electron_barrier_eV": 1.04, "hole_barrier_eV": 3.14, "interface_energy_J_per_m2": 0.89, "rough_electron_barrier_at_the_opposite_face_eV": 1.39, "k_mesh": [6, 6, 1], "largest_force_eV_per_angstrom": 0.111, "relaxation_settled": true, "thickest_mixed_layer_angstrom": 0.0, "contact_atoms": 50, "contact_atoms_over_3.6_angstrom_from_the_semiconductors": 28, "structure_from_the_learned_potential": {"lattice_angstrom": [[6.291, 0.0, 0.0], [3.145, 5.448, 0.0], [-1.049, 2.098, 33.318]], "species": ["B", "B", "B", "B", "Ni", "Ni", "Ni", "Ni", "Ni", "Ni", "Ni", "Ni", "B", "B", "B", "B", "N", "N", "N", "N", "Ga", "Ga", "Ga", "Ga", "N", "N", "N", "N", "Al", "Al", "Al", "Al", "N", "N", "N", "N", "Ga", "Ga", "Ga", "Ga", "N", "N", "N", "N", "Al", "Al", "Al", "Al", "N", "N", "N", "N", "Ga", "Ga", "Ga", "Ga", "N", "N", "N", "N", "Al", "Al", "Al", "Al", "N", "N", "N", "N", "Ga", "Ga", "Ga", "Ga", "N", "N", "N", "N", "Al", "Al", "Al", "Al", "N", "N", "N", "N", "B", "B", "B", "B", "B", "B", "Ni", "Ni", "Ni", "Ni", "Ni", "Ni", "Ni", "Ni", "B", "B", "B", "B", "B", "B", "B", "B", "Ni", "Ni", "Ni", "Ni", "Ni", "Ni", "Ni", "Ni", "B", "B", "B", "B"], "cartesian_positions_angstrom": [[1.868, 0.174, -13.306], [6.586, 2.898, -13.306], [2.643, 4.28, -13.305], [4.215, 1.556, -13.305], [2.256, 2.227, -12.737], [4.616, 3.588, -12.737], [6.974, 4.951, -12.737], [6.188, 0.864, -12.737], [6.594, 2.884, -11.318], [1.876, 0.16, -11.318], [2.637, 4.288, -11.316], [4.21, 1.564, -11.316], [6.971, 4.954, -10.508], [2.253, 2.23, -10.508], [4.622, 3.579, -10.508], [6.194, 0.855, -10.508], [4.941, 0.299, -9.848], [3.369, 3.023, -9.848], [5.87, 4.139, -9.845], [1.152, 1.415, -9.845], [6.235, 3.694, -7.914], [4.745, 0.826, -7.911], [1.517, 0.97, -7.914], [3.172, 3.55, -7.912], [7.824, 2.788, -7.285], [4.755, 2.656, -7.287], [3.183, 5.38, -7.287], [3.106, 0.064, -7.285], [0.014, -0.021, -5.373], [7.854, 2.744, -5.372], [6.281, 5.468, -5.372], [4.732, 2.703, -5.373], [4.728, 0.891, -4.821], [6.282, 3.646, -4.821], [1.564, 0.922, -4.821], [3.155, 3.615, -4.821], [4.718, 0.908, -2.846], [6.291, 3.632, -2.846], [1.573, 0.908, -2.846], [3.145, 3.632, -2.846], [0.0, 0.0, -2.178], [7.864, 2.724, -2.178], [6.291, 5.448, -2.178], [4.718, 2.724, -2.178], [0.0, 0.0, -0.286], [7.864, 2.724, -0.286], [6.291, 5.448, -0.286], [4.718, 2.724, -0.286], [4.718, 0.908, 0.286], [6.291, 3.632, 0.286], [1.573, 0.908, 0.286], [3.145, 3.632, 0.286], [4.718, 0.908, 2.252], [6.291, 3.632, 2.252], [1.573, 0.908, 2.252], [3.145, 3.632, 2.252], [0.0, 0.0, 2.919], [7.864, 2.724, 2.919], [6.291, 5.448, 2.919], [4.718, 2.724, 2.919], [0.004, 0.002, 4.796], [7.862, 2.723, 4.806], [6.289, 5.447, 4.806], [4.722, 2.726, 4.796], [4.722, 0.91, 5.389], [6.287, 3.63, 5.401], [1.569, 0.906, 5.401], [3.149, 3.634, 5.389], [4.724, 0.913, 7.328], [3.151, 3.637, 7.328], [6.285, 3.63, 7.352], [1.567, 0.906, 7.352], [1.588, 2.734, 8.004], [3.16, 0.01, 8.004], [4.701, 2.716, 8.066], [9.419, 5.44, 8.066], [3.16, 0.01, 9.868], [1.587, 2.734, 9.868], [4.702, 2.716, 9.952], [9.42, 5.44, 9.951], [6.3, 3.638, 10.335], [1.582, 0.914, 10.335], [4.71, 0.903, 10.627], [3.137, 3.627, 10.627], [6.319, 3.65, 11.82], [1.601, 0.926, 11.82], [3.108, 3.611, 12.147], [4.68, 0.887, 12.147], [7.126, 2.298, 12.706], [5.553, 5.022, 12.706], [5.025, 2.901, 13.183], [0.308, 0.176, 13.183], [7.603, 4.391, 13.202], [2.885, 1.666, 13.202], [7.102, 2.284, 14.751], [5.53, 5.008, 14.751], [3.171, 3.647, 14.77], [4.744, 0.923, 14.77], [2.788, 1.61, 15.306], [5.124, 2.958, 15.298], [7.506, 4.334, 15.306], [0.406, 0.234, 15.298], [1.995, 2.966, 16.319], [4.346, 4.324, 16.316], [3.567, 0.243, 16.319], [5.919, 1.6, 16.316], [3.959, 2.284, 16.906], [6.317, 3.644, 16.888], [8.677, 5.008, 16.906], [1.599, 0.92, 16.888], [1.99, 2.963, 18.421], [4.353, 4.327, 18.42], [3.562, 0.239, 18.421], [5.926, 1.603, 18.42], [3.955, 2.286, 18.995], [6.319, 3.64, 18.991], [8.673, 5.01, 18.995], [1.601, 0.916, 18.991]]}, "structure_relaxed_in_r2scan": {"lattice_angstrom": [[6.291, 0.0, 0.0], [3.145, 5.448, 0.0], [-1.064, 2.08, 33.289]], "species": ["B", "B", "B", "B", "Ni", "Ni", "Ni", "Ni", "Ni", "Ni", "Ni", "Ni", "B", "B", "B", "B", "N", "N", "N", "N", "Ga", "Ga", "Ga", "Ga", "N", "N", "N", "N", "Al", "Al", "Al", "Al", "N", "N", "N", "N", "Ga", "Ga", "Ga", "Ga", "N", "N", "N", "N", "Al", "Al", "Al", "Al", "N", "N", "N", "N", "Ga", "Ga", "Ga", "Ga", "N", "N", "N", "N", "Al", "Al", "Al", "Al", "N", "N", "N", "N", "Ga", "Ga", "Ga", "Ga", "N", "N", "N", "N", "Al", "Al", "Al", "Al", "N", "N", "N", "N", "B", "B", "B", "B", "B", "B", "Ni", "Ni", "Ni", "Ni", "Ni", "Ni", "Ni", "Ni", "B", "B", "B", "B", "B", "B", "B", "B", "Ni", "Ni", "Ni", "Ni", "Ni", "Ni", "Ni", "Ni", "B", "B", "B", "B"], "cartesian_positions_angstrom": [[1.874, 0.176, -13.313], [6.592, 2.9, -13.313], [2.646, 4.286, -13.325], [4.219, 1.562, -13.325], [2.263, 2.234, -12.764], [4.615, 3.592, -12.765], [6.981, 4.958, -12.764], [6.188, 0.868, -12.765], [6.578, 2.923, -11.332], [1.86, 0.199, -11.332], [2.66, 4.262, -11.323], [4.233, 1.538, -11.323], [6.972, 4.957, -10.517], [2.254, 2.233, -10.517], [4.63, 3.588, -10.516], [6.203, 0.864, -10.516], [4.937, 0.321, -9.839], [3.365, 3.045, -9.839], [5.886, 4.127, -9.827], [1.167, 1.403, -9.827], [6.232, 3.69, -7.932], [4.739, 0.827, -7.934], [1.514, 0.966, -7.932], [3.167, 3.551, -7.934], [7.821, 2.787, -7.274], [4.751, 2.655, -7.276], [3.178, 5.379, -7.276], [3.103, 0.063, -7.274], [0.012, -0.021, -5.381], [7.852, 2.744, -5.381], [6.279, 5.468, -5.381], [4.73, 2.703, -5.381], [4.727, 0.892, -4.807], [6.281, 3.647, -4.807], [1.563, 0.923, -4.807], [3.154, 3.616, -4.807], [4.718, 0.908, -2.846], [6.291, 3.632, -2.846], [1.573, 0.908, -2.846], [3.145, 3.632, -2.846], [0.0, 0.0, -2.178], [7.864, 2.724, -2.178], [6.291, 5.448, -2.178], [4.718, 2.724, -2.178], [0.0, 0.0, -0.286], [7.864, 2.724, -0.286], [6.291, 5.448, -0.286], [4.718, 2.724, -0.286], [4.718, 0.908, 0.286], [6.291, 3.632, 0.286], [1.573, 0.908, 0.286], [3.145, 3.632, 0.286], [4.718, 0.908, 2.252], [6.291, 3.632, 2.252], [1.573, 0.908, 2.252], [3.145, 3.632, 2.252], [0.0, 0.0, 2.919], [7.864, 2.724, 2.919], [6.291, 5.448, 2.919], [4.718, 2.724, 2.919], [0.004, 0.003, 4.806], [7.864, 2.725, 4.815], [6.291, 5.449, 4.815], [4.722, 2.727, 4.806], [4.724, 0.912, 5.383], [6.29, 3.632, 5.396], [1.572, 0.908, 5.396], [3.152, 3.636, 5.383], [4.729, 0.916, 7.335], [3.156, 3.64, 7.335], [6.29, 3.633, 7.361], [1.572, 0.909, 7.361], [1.592, 2.737, 7.993], [3.165, 0.013, 7.993], [4.708, 2.72, 8.044], [9.426, 5.444, 8.044], [3.169, 0.016, 9.872], [1.596, 2.74, 9.872], [4.704, 2.718, 9.952], [9.422, 5.442, 9.952], [6.304, 3.642, 10.326], [1.586, 0.918, 10.326], [4.716, 0.909, 10.592], [3.143, 3.633, 10.592], [6.304, 3.641, 11.815], [1.586, 0.917, 11.815], [3.16, 3.644, 12.125], [4.733, 0.92, 12.125], [7.105, 2.288, 12.682], [5.532, 5.012, 12.682], [4.991, 2.885, 13.128], [0.273, 0.161, 13.128], [7.605, 4.394, 13.158], [2.887, 1.67, 13.158], [7.089, 2.269, 14.692], [5.516, 4.993, 14.692], [3.158, 3.644, 14.717], [4.731, 0.92, 14.717], [2.784, 1.605, 15.233], [5.104, 2.944, 15.23], [7.502, 4.329, 15.233], [0.386, 0.22, 15.23], [1.982, 2.956, 16.262], [4.335, 4.314, 16.264], [3.555, 0.232, 16.262], [5.908, 1.59, 16.264], [3.948, 2.268, 16.865], [6.303, 3.636, 16.837], [8.666, 4.992, 16.865], [1.585, 0.912, 16.837], [1.971, 2.946, 18.35], [4.351, 4.319, 18.351], [3.543, 0.222, 18.35], [5.924, 1.595, 18.351], [3.942, 2.277, 18.94], [6.311, 3.624, 18.95], [8.661, 5.001, 18.94], [1.593, 0.9, 18.95]]}}, {"contact_face": "(021)", "contact_strains_percent": [-2.0, -4.5], "area_angstrom2": 51.4, "formula": "Al30B38Ga24N54Ni40", "electron_barrier_eV": 1.56, "hole_barrier_eV": 2.62, "interface_energy_J_per_m2": 1.88, "rough_electron_barrier_at_the_opposite_face_eV": 1.51, "k_mesh": [4, 4, 1], "largest_force_eV_per_angstrom": 0.321, "relaxation_settled": true, "thickest_mixed_layer_angstrom": 0.0, "contact_atoms": 78, "contact_atoms_over_3.6_angstrom_from_the_semiconductors": 50, "structure_from_the_learned_potential": {"lattice_angstrom": [[-3.145, 5.448, 0.0], [-6.291, -5.448, 0.0], [0.002, 2.645, 35.135]], "species": ["Ni", "Ni", "Ni", "Ni", "B", "B", "B", "B", "B", "B", "B", "B", "Ni", "Ni", "Ni", "Ni", "Ni", "Ni", "Ni", "Ni", "B", "B", "Al", "Al", "Al", "Al", "Al", "N", "N", "N", "N", "N", "N", "Al", "Ga", "Ga", "Ga", "Ga", "N", "N", "N", "N", "N", "N", "Ga", "Ga", "Al", "Al", "Al", "Al", "Al", "Al", "N", "N", "N", "N", "N", "N", "Ga", "Ga", "Ga", "Ga", "Ga", "Ga", "N", "N", "N", "N", "N", "N", "Al", "Al", "Al", "Al", "Al", "Al", "N", "N", "N", "N", "N", "N", "Ga", "Ga", "Ga", "Ga", "Ga", "Ga", "N", "N", "N", "N", "N", "N", "Al", "Al", "Al", "Al", "Al", "Al", "N", "N", "N", "N", "N", "N", "Ga", "Ga", "Ga", "Ga", "Ga", "Ga", "N", "N", "N", "N", "N", "N", "Al", "Al", "Al", "Al", "Al", "Al", "N", "N", "N", "N", "N", "N", "B", "B", "B", "B", "Ni", "Ni", "Ni", "Ni", "Ni", "Ni", "Ni", "Ni", "B", "B", "B", "B", "B", "B", "B", "B", "Ni", "Ni", "Ni", "Ni", "Ni", "Ni", "Ni", "Ni", "B", "B", "B", "B", "B", "B", "B", "B", "Ni", "Ni", "Ni", "Ni", "Ni", "Ni", "Ni", "Ni", "B", "B", "B", "B", "B", "B", "B", "B", "Ni", "Ni", "Ni", "Ni"], "cartesian_positions_angstrom": [[-7.054, -1.456, -14.988], [-1.539, 1.198, -14.998], [-6.272, 1.237, -14.992], [-2.321, -1.524, -15.003], [-2.409, 2.961, -14.167], [-3.145, 0.223, -14.162], [-3.963, -2.444, -14.142], [-7.907, 0.302, -14.107], [-4.766, 0.784, -13.647], [-5.614, -1.93, -13.595], [-3.987, 3.476, -13.524], [-6.36, -4.748, -13.436], [-7.197, -3.027, -12.929], [-6.338, -0.122, -12.813], [-1.641, -0.311, -12.848], [-5.559, 2.486, -12.851], [-8.666, -0.999, -12.741], [-4.067, -0.927, -12.68], [-3.23, 1.722, -12.701], [-4.855, -3.578, -12.687], [-6.087, -1.881, -11.775], [-4.836, 0.882, -11.732], [-1.681, 2.655, -10.614], [-3.049, -0.036, -10.567], [-4.698, 2.834, -10.563], [-6.325, -5.433, -10.568], [-4.571, -2.762, -10.416], [-6.274, -1.84, -10.091], [-4.759, 0.903, -10.048], [-3.14, 3.649, -9.901], [-1.566, 0.912, -9.879], [-3.099, -1.798, -9.832], [-7.922, 0.91, -9.833], [-6.441, 0.016, -10.447], [-1.566, 0.908, -7.929], [-3.141, 3.639, -7.937], [-3.119, -1.804, -7.888], [-7.899, 0.898, -7.878], [-6.289, -0.008, -7.328], [-4.703, 2.711, -7.286], [-1.568, 2.728, -7.296], [-3.149, 0.016, -7.286], [-4.711, -2.72, -7.292], [-0.018, -0.012, -7.253], [-4.713, 0.911, -7.901], [-6.287, -1.836, -7.866], [-6.287, -0.002, -5.374], [-4.71, 2.722, -5.368], [-4.713, -2.723, -5.366], [-3.144, 0.005, -5.369], [-7.865, -2.726, -5.371], [-0.005, -0.004, -5.358], [-7.858, 0.905, -4.831], [-3.141, -1.816, -4.829], [-6.29, -1.816, -4.834], [-4.722, 0.905, -4.828], [-3.143, 3.627, -4.817], [-1.576, 0.91, -4.819], [-7.864, 0.908, -2.846], [-3.145, -1.816, -2.846], [-6.291, -1.816, -2.846], [-4.718, 0.908, -2.846], [-3.145, 3.632, -2.846], [-1.573, 0.908, -2.846], [-6.291, 0.0, -2.178], [-4.718, 2.724, -2.178], [-4.718, -2.724, -2.178], [-3.145, 0.0, -2.178], [-7.864, -2.724, -2.178], [0.0, 0.0, -2.178], [-6.291, 0.0, -0.286], [-4.718, 2.724, -0.286], [-4.718, -2.724, -0.286], [-3.145, 0.0, -0.286], [-7.864, -2.724, -0.286], [0.0, 0.0, -0.286], [-7.864, 0.908, 0.286], [-3.145, -1.816, 0.286], [-6.291, -1.816, 0.286], [-4.718, 0.908, 0.286], [-3.145, 3.632, 0.286], [-1.573, 0.908, 0.286], [-7.864, 0.908, 2.252], [-3.145, -1.816, 2.252], [-6.291, -1.816, 2.252], [-4.718, 0.908, 2.252], [-3.145, 3.632, 2.252], [-1.573, 0.908, 2.252], [-6.291, 0.0, 2.919], [-4.718, 2.724, 2.919], [-4.718, -2.724, 2.919], [-3.145, 0.0, 2.919], [-7.864, -2.724, 2.919], [0.0, 0.0, 2.919], [-6.287, 0.002, 4.804], [-4.717, 2.725, 4.803], [-4.718, -2.723, 4.804], [-3.142, 0.001, 4.807], [-7.865, -2.723, 4.809], [0.001, -0.002, 4.801], [-7.866, 0.906, 5.391], [-3.144, -1.818, 5.392], [-6.292, -1.815, 5.389], [-4.715, 0.911, 5.393], [-3.151, 3.634, 5.402], [-1.567, 0.905, 5.395], [-7.866, 0.901, 7.334], [-3.132, -1.818, 7.339], [-6.303, -1.81, 7.334], [-1.556, 0.901, 7.344], [-4.71, 0.922, 7.344], [-3.168, 3.634, 7.359], [-1.587, 2.72, 8.002], [-6.289, 0.008, 8.014], [-3.135, -0.001, 8.013], [-4.72, -2.722, 8.008], [-4.731, 2.721, 8.068], [-9.42, 0.004, 8.074], [-4.711, -2.712, 9.853], [-1.677, 2.738, 9.866], [-6.214, 0.053, 9.881], [-3.17, 0.032, 9.884], [-3.122, 5.381, 9.969], [-4.684, 2.685, 9.993], [-6.341, -1.818, 10.339], [-1.562, 0.92, 10.454], [-4.688, 0.873, 10.518], [-3.166, -1.787, 10.485], [-3.167, 3.608, 10.543], [-7.794, 0.95, 10.52], [-6.434, -1.835, 11.739], [-1.484, 0.942, 11.891], [-3.261, -1.63, 11.937], [-7.56, 1.028, 11.968], [-4.35, 0.192, 12.652], [-3.456, 3.133, 12.705], [-5.074, -2.459, 12.998], [-6.045, -5.077, 13.073], [-5.933, 2.206, 13.078], [-7.401, -3.007, 13.153], [-6.724, -0.5, 13.17], [-2.003, -0.481, 13.165], [-2.767, 1.331, 13.435], [-7.502, 1.245, 13.763], [-3.551, -1.455, 13.731], [-8.321, -1.397, 13.823], [-4.308, 1.799, 14.174], [-3.62, 4.452, 14.375], [-5.111, -0.88, 14.37], [-5.922, -3.638, 14.474], [-5.971, 0.833, 15.198], [-1.261, 0.825, 15.251], [-5.213, 3.509, 15.218], [-6.775, -1.877, 15.304], [-3.59, 0.118, 15.312], [-4.402, -2.634, 15.431], [-2.823, 2.77, 15.336], [-8.331, 0.065, 15.448], [-3.682, 4.523, 16.208], [-4.445, 1.82, 16.147], [-6.033, -3.615, 16.258], [-5.22, -0.848, 16.203], [-2.13, -0.404, 16.749], [-6.047, 2.317, 16.76], [-7.639, -3.129, 16.774], [-6.831, -0.38, 16.785], [-8.485, -1.38, 17.57], [-2.982, 1.351, 17.542], [-7.699, 1.367, 17.594], [-3.762, -1.351, 17.56], [-5.322, 0.624, 17.782], [-6.108, -2.1, 17.799], [-4.537, 3.326, 17.774], [-0.606, 0.596, 17.786], [-2.258, -0.359, 18.579], [-6.19, 2.385, 18.586], [-1.461, 2.355, 18.59], [-6.967, -0.346, 18.6], [-3.854, 0.137, 19.142], [-4.645, -2.564, 19.156], [-3.054, 2.843, 19.132], [-8.559, 0.133, 19.148], [-3.911, 4.602, 19.931], [-4.702, 1.902, 19.948], [-6.267, -3.559, 19.947], [-5.498, -0.815, 19.971]]}, "structure_relaxed_in_r2scan": {"lattice_angstrom": [[-3.145, 5.448, 0.0], [-6.291, -5.448, 0.0], [-0.013, 2.613, 35.16]], "species": ["Ni", "Ni", "Ni", "Ni", "B", "B", "B", "B", "B", "B", "B", "B", "Ni", "Ni", "Ni", "Ni", "Ni", "Ni", "Ni", "Ni", "B", "B", "Al", "Al", "Al", "Al", "Al", "N", "N", "N", "N", "N", "N", "Al", "Ga", "Ga", "Ga", "Ga", "N", "N", "N", "N", "N", "N", "Ga", "Ga", "Al", "Al", "Al", "Al", "Al", "Al", "N", "N", "N", "N", "N", "N", "Ga", "Ga", "Ga", "Ga", "Ga", "Ga", "N", "N", "N", "N", "N", "N", "Al", "Al", "Al", "Al", "Al", "Al", "N", "N", "N", "N", "N", "N", "Ga", "Ga", "Ga", "Ga", "Ga", "Ga", "N", "N", "N", "N", "N", "N", "Al", "Al", "Al", "Al", "Al", "Al", "N", "N", "N", "N", "N", "N", "Ga", "Ga", "Ga", "Ga", "Ga", "Ga", "N", "N", "N", "N", "N", "N", "Al", "Al", "Al", "Al", "Al", "Al", "N", "N", "N", "N", "N", "N", "B", "B", "B", "B", "Ni", "Ni", "Ni", "Ni", "Ni", "Ni", "Ni", "Ni", "B", "B", "B", "B", "B", "B", "B", "B", "Ni", "Ni", "Ni", "Ni", "Ni", "Ni", "Ni", "Ni", "B", "B", "B", "B", "B", "B", "B", "B", "Ni", "Ni", "Ni", "Ni", "Ni", "Ni", "Ni", "Ni", "B", "B", "B", "B", "B", "B", "B", "B", "Ni", "Ni", "Ni", "Ni"], "cartesian_positions_angstrom": [[-7.014, -1.423, -15.056], [-1.486, 1.224, -15.058], [-6.204, 1.241, -15.058], [-2.244, -1.507, -15.074], [-2.362, 2.997, -14.237], [-3.103, 0.246, -14.227], [-3.893, -2.428, -14.238], [-7.86, 0.344, -14.186], [-4.712, 0.8, -13.71], [-5.545, -1.92, -13.831], [-3.928, 3.517, -13.571], [-6.32, -4.725, -13.496], [-7.174, -3.0, -12.995], [-6.313, -0.074, -12.856], [-1.636, -0.27, -12.932], [-5.519, 2.504, -12.922], [-8.643, -0.953, -12.774], [-4.079, -0.912, -12.724], [-3.224, 1.765, -12.738], [-4.836, -3.536, -12.75], [-5.89, -1.863, -12.15], [-4.83, 0.906, -11.766], [-1.57, 2.717, -10.593], [-3.032, -0.038, -10.599], [-4.71, 2.829, -10.584], [-6.299, -5.455, -10.591], [-4.699, -2.706, -10.396], [-6.323, -1.834, -9.791], [-4.756, 0.891, -10.062], [-3.14, 3.63, -9.902], [-1.548, 0.915, -9.906], [-3.12, -1.807, -9.849], [-7.909, 0.917, -9.85], [-6.44, -0.077, -10.46], [-1.559, 0.918, -7.964], [-3.133, 3.633, -7.962], [-3.134, -1.809, -7.92], [-7.887, 0.909, -7.91], [-6.282, 0.021, -7.27], [-4.707, 2.71, -7.288], [-1.583, 2.719, -7.247], [-3.151, 0.019, -7.293], [-4.706, -2.721, -7.243], [-0.012, -0.01, -7.253], [-4.722, 0.908, -7.964], [-6.297, -1.821, -7.875], [-6.287, 0.008, -5.377], [-4.713, 2.72, -5.387], [-4.715, -2.723, -5.366], [-3.148, 0.008, -5.389], [-7.868, -2.725, -5.371], [-0.005, -0.002, -5.372], [-7.863, 0.907, -4.8], [-3.14, -1.812, -4.812], [-6.292, -1.811, -4.802], [-4.717, 0.91, -4.803], [-3.149, 3.63, -4.8], [-1.577, 0.908, -4.801], [-7.864, 0.908, -2.846], [-3.145, -1.816, -2.846], [-6.291, -1.816, -2.846], [-4.718, 0.908, -2.846], [-3.145, 3.632, -2.846], [-1.573, 0.908, -2.846], [-6.291, 0.0, -2.178], [-4.718, 2.724, -2.178], [-4.718, -2.724, -2.178], [-3.145, 0.0, -2.178], [-7.864, -2.724, -2.178], [0.0, 0.0, -2.178], [-6.291, 0.0, -0.286], [-4.718, 2.724, -0.286], [-4.718, -2.724, -0.286], [-3.145, 0.0, -0.286], [-7.864, -2.724, -0.286], [0.0, 0.0, -0.286], [-7.864, 0.908, 0.286], [-3.145, -1.816, 0.286], [-6.291, -1.816, 0.286], [-4.718, 0.908, 0.286], [-3.145, 3.632, 0.286], [-1.573, 0.908, 0.286], [-7.864, 0.908, 2.252], [-3.145, -1.816, 2.252], [-6.291, -1.816, 2.252], [-4.718, 0.908, 2.252], [-3.145, 3.632, 2.252], [-1.573, 0.908, 2.252], [-6.291, 0.0, 2.919], [-4.718, 2.724, 2.919], [-4.718, -2.724, 2.919], [-3.145, 0.0, 2.919], [-7.864, -2.724, 2.919], [0.0, 0.0, 2.919], [-6.286, 0.004, 4.813], [-4.715, 2.727, 4.812], [-4.717, -2.722, 4.813], [-3.14, 0.002, 4.815], [-7.865, -2.721, 4.818], [0.002, -0.001, 4.81], [-7.865, 0.908, 5.383], [-3.144, -1.816, 5.38], [-6.29, -1.812, 5.38], [-4.713, 0.912, 5.381], [-3.149, 3.637, 5.394], [-1.564, 0.907, 5.384], [-7.864, 0.906, 7.342], [-3.128, -1.816, 7.342], [-6.3, -1.806, 7.338], [-1.547, 0.903, 7.347], [-4.702, 0.923, 7.346], [-3.164, 3.64, 7.369], [-1.581, 2.722, 7.984], [-6.283, 0.013, 7.991], [-3.124, 0.003, 7.99], [-4.718, -2.716, 7.987], [-4.728, 2.721, 8.046], [-9.415, 0.008, 8.064], [-4.712, -2.704, 9.852], [-1.673, 2.732, 9.864], [-6.214, 0.054, 9.876], [-3.153, 0.032, 9.877], [-3.128, 5.388, 9.99], [-4.686, 2.677, 9.985], [-6.347, -1.81, 10.313], [-1.562, 0.927, 10.449], [-4.677, 0.862, 10.489], [-3.157, -1.787, 10.444], [-3.17, 3.602, 10.508], [-7.787, 0.956, 10.493], [-6.387, -1.827, 11.722], [-1.551, 0.973, 11.918], [-3.268, -1.643, 11.904], [-7.584, 1.05, 11.95], [-4.324, 0.145, 12.587], [-3.364, 3.224, 12.627], [-5.006, -2.444, 12.911], [-6.031, -5.053, 13.017], [-5.88, 2.25, 13.088], [-7.335, -2.965, 13.11], [-6.697, -0.462, 13.13], [-1.974, -0.537, 13.102], [-2.716, 1.339, 13.349], [-7.471, 1.272, 13.758], [-3.532, -1.42, 13.768], [-8.282, -1.376, 13.819], [-4.231, 1.83, 14.108], [-3.596, 4.455, 14.335], [-5.1, -0.866, 14.334], [-5.898, -3.61, 14.429], [-5.953, 0.841, 15.145], [-1.246, 0.85, 15.167], [-5.184, 3.541, 15.178], [-6.754, -1.848, 15.257], [-3.552, 0.127, 15.289], [-4.355, -2.624, 15.358], [-2.791, 2.789, 15.324], [-8.314, 0.076, 15.419], [-3.657, 4.546, 16.16], [-4.42, 1.832, 16.07], [-6.021, -3.602, 16.206], [-5.196, -0.838, 16.157], [-2.092, -0.391, 16.701], [-6.005, 2.322, 16.709], [-7.61, -3.13, 16.733], [-6.8, -0.364, 16.737], [-8.458, -1.358, 17.527], [-2.952, 1.358, 17.495], [-7.673, 1.383, 17.503], [-3.733, -1.335, 17.485], [-5.278, 0.624, 17.727], [-6.066, -2.097, 17.76], [-4.495, 3.326, 17.734], [-0.561, 0.599, 17.78], [-2.215, -0.366, 18.528], [-6.158, 2.389, 18.52], [-1.423, 2.362, 18.541], [-6.937, -0.331, 18.544], [-3.802, 0.123, 19.091], [-4.602, -2.566, 19.097], [-3.008, 2.839, 19.096], [-8.518, 0.133, 19.112], [-3.873, 4.592, 19.89], [-4.662, 1.9, 19.857], [-6.237, -3.539, 19.916], [-5.473, -0.81, 19.884]]}}, {"contact_face": "(001)", "contact_strains_percent": [5.8, -5.1], "area_angstrom2": 42.8, "formula": "Al20B38Ga21N43Ni40", "electron_barrier_eV": 2.07, "hole_barrier_eV": 2.11, "interface_energy_J_per_m2": 1.49, "rough_electron_barrier_at_the_opposite_face_eV": 1.82, "k_mesh": [6, 4, 1], "largest_force_eV_per_angstrom": 0.098, "relaxation_settled": true, "thickest_mixed_layer_angstrom": 0.5, "contact_atoms": 78, "contact_atoms_over_3.6_angstrom_from_the_semiconductors": 49, "structure_from_the_learned_potential": {"lattice_angstrom": [[4.718, 2.724, 0.0], [-6.291, 5.448, 0.0], [3.917, -1.159, 36.515]], "species": ["B", "Ni", "Ni", "B", "B", "Ni", "B", "Ni", "Ni", "Ni", "Ni", "B", "B", "B", "B", "Ni", "Ni", "Ni", "Ni", "Ni", "B", "B", "B", "Ga", "B", "N", "N", "N", "Ga", "Ga", "Ga", "Ga", "N", "N", "N", "Ga", "N", "N", "Al", "Al", "Al", "Al", "Al", "N", "N", "N", "N", "N", "Ga", "Ga", "Ga", "Ga", "Ga", "N", "N", "N", "N", "N", "Al", "Al", "Al", "Al", "Al", "N", "N", "N", "N", "N", "Ga", "Ga", "Ga", "Ga", "Ga", "N", "N", "N", "N", "N", "Al", "Al", "Al", "Al", "Al", "N", "N", "N", "N", "N", "Ga", "Ga", "Ga", "Ga", "Ga", "N", "N", "N", "N", "N", "Al", "Al", "Al", "Al", "Al", "N", "N", "N", "N", "N", "B", "B", "Ni", "Ni", "Ni", "Ni", "B", "B", "B", "B", "Ni", "Ni", "Ni", "Ni", "Ni", "Ni", "Ni", "B", "B", "Ni", "B", "B", "Ni", "Ni", "Ni", "Ni", "B", "B", "B", "B", "B", "B", "B", "B", "Ni", "Ni", "Ni", "Ni", "Ni", "Ni", "Ni", "Ni", "B", "B", "B", "B", "B", "B", "B", "B", "Ni", "Ni", "Ni", "Ni"], "cartesian_positions_angstrom": [[2.277, 4.081, -14.089], [0.384, 3.317, -14.1], [-3.547, 3.325, -14.083], [-1.636, 4.11, -14.052], [1.49, 1.33, -14.052], [-0.422, 0.55, -14.068], [-0.863, 6.83, -14.031], [-2.782, 6.003, -14.02], [-1.509, 2.527, -12.74], [-0.666, 5.243, -12.621], [2.381, 2.47, -12.616], [0.496, 1.748, -12.615], [1.353, 4.47, -12.568], [-1.863, 7.181, -12.548], [-2.587, 4.385, -12.531], [-4.638, 5.164, -12.47], [-0.508, 0.661, -11.341], [0.424, 3.298, -11.325], [-3.395, 3.219, -11.115], [-2.626, 5.855, -11.253], [2.238, 3.991, -10.962], [-1.05, 7.203, -10.901], [-0.764, 4.987, -10.402], [1.61, 1.273, -10.424], [-1.792, 2.82, -9.956], [-1.195, 6.245, -9.839], [3.068, 4.077, -9.786], [-0.673, 3.715, -9.727], [-1.549, 6.361, -7.904], [3.126, 3.648, -7.883], [1.592, 0.93, -7.976], [-0.046, 3.634, -7.847], [0.0, 0.011, -7.32], [-3.132, 5.421, -7.342], [1.552, 2.737, -7.28], [-3.137, 3.596, -8.062], [0.026, 5.462, -7.271], [-1.604, 2.722, -7.204], [-3.141, 5.435, -5.404], [-1.586, 2.727, -5.338], [0.014, 5.456, -5.371], [0.003, 0.002, -5.389], [1.569, 2.722, -5.367], [-4.713, 6.349, -4.834], [-3.15, 3.641, -4.798], [-1.576, 6.355, -4.838], [3.147, 3.622, -4.814], [0.001, 3.635, -4.811], [-4.718, 6.356, -2.846], [-3.145, 3.632, -2.846], [-1.573, 6.356, -2.846], [3.145, 3.632, -2.846], [0.0, 3.632, -2.846], [-3.145, 5.448, -2.178], [-1.573, 2.724, -2.178], [0.0, 5.448, -2.178], [0.0, 0.0, -2.178], [1.573, 2.724, -2.178], [-3.145, 5.448, -0.286], [-1.573, 2.724, -0.286], [0.0, 5.448, -0.286], [0.0, 0.0, -0.286], [1.573, 2.724, -0.286], [-4.718, 6.356, 0.286], [-3.145, 3.632, 0.286], [-1.573, 6.356, 0.286], [3.145, 3.632, 0.286], [0.0, 3.632, 0.286], [-4.718, 6.356, 2.252], [-3.145, 3.632, 2.252], [-1.573, 6.356, 2.252], [3.145, 3.632, 2.252], [0.0, 3.632, 2.252], [-3.145, 5.448, 2.919], [-1.573, 2.724, 2.919], [0.0, 5.448, 2.919], [0.0, 0.0, 2.919], [1.573, 2.724, 2.919], [-3.147, 5.453, 4.806], [-1.569, 2.72, 4.81], [-0.002, 5.447, 4.803], [0.002, 0.002, 4.81], [1.577, 2.724, 4.812], [-4.718, 6.355, 5.402], [-3.148, 3.634, 5.374], [-1.573, 6.357, 5.393], [3.149, 3.628, 5.399], [0.002, 3.634, 5.387], [-3.143, 3.634, 7.313], [-1.573, 6.367, 7.344], [0.008, 3.634, 7.341], [1.566, 0.914, 7.366], [3.143, 3.617, 7.364], [-1.582, 2.732, 7.982], [0.005, 5.467, 8.014], [1.562, 2.726, 8.035], [-3.137, 5.435, 8.021], [-1.566, 8.163, 8.058], [-1.516, 2.696, 9.849], [0.001, 5.392, 9.875], [-3.187, 5.445, 9.883], [1.561, 2.745, 9.961], [0.01, 0.055, 9.965], [3.151, 3.648, 10.418], [-0.028, 3.647, 10.442], [-4.685, 6.364, 10.481], [-1.588, 6.329, 10.526], [-3.149, 3.598, 10.548], [-2.735, 3.357, 11.965], [-1.838, 6.191, 11.981], [-0.755, 4.059, 12.233], [-3.9, 6.752, 12.255], [3.069, 4.074, 12.296], [-4.625, 4.135, 12.357], [-1.708, 2.935, 13.485], [2.209, 2.875, 13.498], [-0.864, 5.652, 13.51], [-4.868, 5.686, 13.523], [-2.722, 4.88, 13.553], [-2.015, 7.555, 13.604], [1.133, 4.884, 13.65], [0.362, 2.103, 13.671], [3.151, 4.048, 14.985], [-0.757, 4.072, 15.02], [-3.887, 6.77, 15.035], [1.242, 3.282, 15.009], [0.467, 0.569, 15.016], [-4.658, 4.117, 15.049], [-1.836, 6.01, 15.039], [-2.651, 3.295, 15.037], [-2.79, 4.881, 16.517], [-2.023, 7.603, 16.501], [0.326, 2.143, 16.503], [1.126, 4.875, 16.5], [-4.825, 5.674, 16.514], [2.245, 2.945, 16.498], [-1.678, 2.94, 16.508], [-0.88, 5.676, 16.516], [0.494, 0.552, 17.993], [1.28, 3.272, 17.99], [-2.647, 3.269, 17.996], [-1.86, 6.0, 18.002], [-1.529, 1.347, 17.996], [-0.736, 4.068, 17.999], [-4.666, 4.071, 18.001], [-3.882, 6.8, 17.998], [-2.803, 4.865, 19.484], [-2.012, 7.602, 19.479], [0.344, 2.153, 19.482], [1.129, 4.87, 19.484], [-4.817, 5.668, 19.477], [2.258, 2.952, 19.485], [-1.68, 2.944, 19.489], [-0.892, 5.664, 19.485], [0.507, 0.553, 20.952], [1.294, 3.284, 20.97], [-2.648, 3.26, 20.985], [-1.862, 5.983, 20.97], [-1.518, 1.361, 20.985], [-0.732, 4.067, 20.987], [-4.668, 4.046, 20.979], [-3.873, 6.792, 20.961]]}, "structure_relaxed_in_r2scan": {"lattice_angstrom": [[4.718, 2.724, 0.0], [-6.291, 5.448, 0.0], [3.882, -1.128, 36.526]], "species": ["B", "Ni", "Ni", "B", "B", "Ni", "B", "Ni", "Ni", "Ni", "Ni", "B", "B", "B", "B", "Ni", "Ni", "Ni", "Ni", "Ni", "B", "B", "B", "Ga", "B", "N", "N", "N", "Ga", "Ga", "Ga", "Ga", "N", "N", "N", "Ga", "N", "N", "Al", "Al", "Al", "Al", "Al", "N", "N", "N", "N", "N", "Ga", "Ga", "Ga", "Ga", "Ga", "N", "N", "N", "N", "N", "Al", "Al", "Al", "Al", "Al", "N", "N", "N", "N", "N", "Ga", "Ga", "Ga", "Ga", "Ga", "N", "N", "N", "N", "N", "Al", "Al", "Al", "Al", "Al", "N", "N", "N", "N", "N", "Ga", "Ga", "Ga", "Ga", "Ga", "N", "N", "N", "N", "N", "Al", "Al", "Al", "Al", "Al", "N", "N", "N", "N", "N", "B", "B", "Ni", "Ni", "Ni", "Ni", "B", "B", "B", "B", "Ni", "Ni", "Ni", "Ni", "Ni", "Ni", "Ni", "B", "B", "Ni", "B", "B", "Ni", "Ni", "Ni", "Ni", "B", "B", "B", "B", "B", "B", "B", "B", "Ni", "Ni", "Ni", "Ni", "Ni", "Ni", "Ni", "Ni", "B", "B", "B", "B", "B", "B", "B", "B", "Ni", "Ni", "Ni", "Ni"], "cartesian_positions_angstrom": [[2.292, 4.074, -14.091], [0.382, 3.31, -14.069], [-3.529, 3.323, -14.074], [-1.614, 4.099, -14.044], [1.507, 1.324, -14.055], [-0.419, 0.552, -14.051], [-0.843, 6.82, -14.041], [-2.77, 5.995, -14.008], [-1.527, 2.52, -12.695], [-0.668, 5.256, -12.629], [2.39, 2.489, -12.616], [0.508, 1.748, -12.612], [1.356, 4.461, -12.589], [-1.862, 7.194, -12.549], [-2.574, 4.359, -12.512], [-4.632, 5.145, -12.481], [-0.494, 0.654, -11.332], [0.419, 3.322, -11.322], [-3.422, 3.176, -11.103], [-2.62, 5.865, -11.263], [2.24, 3.985, -10.964], [-1.012, 7.209, -10.896], [-0.674, 5.013, -10.393], [1.618, 1.284, -10.446], [-1.796, 2.832, -9.967], [-1.192, 6.247, -9.839], [3.068, 4.08, -9.778], [-0.669, 3.726, -9.723], [-1.552, 6.362, -7.919], [3.126, 3.647, -7.891], [1.588, 0.937, -8.016], [-0.046, 3.636, -7.859], [0.003, 0.012, -7.313], [-3.137, 5.43, -7.337], [1.551, 2.738, -7.271], [-3.136, 3.604, -8.066], [0.024, 5.463, -7.268], [-1.6, 2.721, -7.199], [-3.146, 5.439, -5.415], [-1.588, 2.727, -5.344], [0.011, 5.456, -5.378], [0.004, 0.004, -5.398], [1.568, 2.722, -5.374], [-4.714, 6.351, -4.82], [-3.152, 3.643, -4.79], [-1.576, 6.357, -4.824], [3.147, 3.624, -4.801], [-0.0, 3.636, -4.798], [-4.718, 6.356, -2.846], [-3.145, 3.632, -2.846], [-1.573, 6.356, -2.846], [3.145, 3.632, -2.846], [0.0, 3.632, -2.846], [-3.145, 5.448, -2.178], [-1.573, 2.724, -2.178], [0.0, 5.448, -2.178], [0.0, 0.0, -2.178], [1.573, 2.724, -2.178], [-3.145, 5.448, -0.286], [-1.573, 2.724, -0.286], [0.0, 5.448, -0.286], [0.0, 0.0, -0.286], [1.573, 2.724, -0.286], [-4.718, 6.356, 0.286], [-3.145, 3.632, 0.286], [-1.573, 6.356, 0.286], [3.145, 3.632, 0.286], [0.0, 3.632, 0.286], [-4.718, 6.356, 2.252], [-3.145, 3.632, 2.252], [-1.573, 6.356, 2.252], [3.145, 3.632, 2.252], [0.0, 3.632, 2.252], [-3.145, 5.448, 2.919], [-1.573, 2.724, 2.919], [0.0, 5.448, 2.919], [0.0, 0.0, 2.919], [1.573, 2.724, 2.919], [-3.148, 5.448, 4.813], [-1.569, 2.717, 4.817], [-0.003, 5.445, 4.809], [0.001, -0.002, 4.815], [1.575, 2.721, 4.818], [-4.719, 6.352, 5.394], [-3.147, 3.629, 5.369], [-1.574, 6.354, 5.387], [3.149, 3.623, 5.391], [0.002, 3.633, 5.383], [-3.144, 3.625, 7.318], [-1.572, 6.36, 7.348], [0.008, 3.629, 7.349], [1.566, 0.905, 7.368], [3.145, 3.608, 7.367], [-1.58, 2.72, 7.965], [0.004, 5.461, 8.006], [1.564, 2.717, 8.021], [-3.137, 5.428, 8.002], [-1.565, 8.156, 8.047], [-1.522, 2.689, 9.846], [0.003, 5.389, 9.884], [-3.183, 5.432, 9.877], [1.56, 2.736, 9.958], [0.006, 0.04, 9.97], [3.146, 3.64, 10.409], [-0.03, 3.634, 10.415], [-4.681, 6.352, 10.468], [-1.604, 6.319, 10.498], [-3.131, 3.586, 10.507], [-2.72, 3.39, 11.95], [-1.77, 6.204, 11.972], [-0.701, 4.009, 12.259], [-3.925, 6.743, 12.276], [3.117, 4.085, 12.3], [-4.594, 4.138, 12.423], [-1.706, 2.935, 13.501], [2.22, 2.887, 13.493], [-0.85, 5.64, 13.506], [-4.881, 5.689, 13.558], [-2.686, 4.884, 13.541], [-2.015, 7.551, 13.598], [1.147, 4.896, 13.642], [0.367, 2.111, 13.702], [3.149, 4.047, 14.983], [-0.752, 4.085, 15.006], [-3.88, 6.769, 15.03], [1.245, 3.294, 15.017], [0.457, 0.567, 15.045], [-4.646, 4.123, 15.049], [-1.835, 6.011, 15.048], [-2.649, 3.311, 15.044], [-2.81, 4.902, 16.546], [-2.048, 7.625, 16.523], [0.301, 2.172, 16.509], [1.107, 4.905, 16.507], [-4.829, 5.683, 16.522], [2.235, 2.963, 16.504], [-1.683, 2.964, 16.511], [-0.888, 5.696, 16.521], [0.488, 0.565, 17.995], [1.276, 3.279, 17.989], [-2.646, 3.279, 17.996], [-1.86, 6.016, 18.006], [-1.535, 1.355, 18.016], [-0.738, 4.08, 18.016], [-4.671, 4.077, 18.026], [-3.891, 6.807, 18.019], [-2.806, 4.874, 19.483], [-2.023, 7.612, 19.485], [0.338, 2.158, 19.486], [1.133, 4.878, 19.475], [-4.828, 5.673, 19.487], [2.243, 2.964, 19.5], [-1.685, 2.954, 19.505], [-0.903, 5.674, 19.505], [0.498, 0.547, 20.966], [1.286, 3.298, 20.987], [-2.655, 3.276, 21.0], [-1.866, 5.982, 20.99], [-1.511, 1.356, 20.992], [-0.715, 4.062, 20.978], [-4.66, 4.045, 20.97], [-3.879, 6.795, 20.963]]}}], "notes_on_the_results": {"notes": ["in cell 2 the two interfaces together hold much more N than the semiconductor's formula gives, as the search could add and remove atoms; a real contact with less N to draw on could have another barrier", "the search could add or remove atoms at the chemical potentials given, as if from a reservoir, and the interface energy includes what that gained; had the two crystals been their only source, with pure elements left over or the alloy's proportions shifted, the same cells would give 1.80 J/m², or less if those elements reacted in turn"]}, "run_times": ["structure search with the learned potential PET-MAD, 8 runs (118 to 200 atoms): 595 to 1,384 s each on 16 vCPUs (AMD EPYC, Intel Xeon).", "r²SCAN relaxation in our DFT code, 4 runs (118 to 200 atoms): 335 to 884 s each on 16 vCPUs (Intel Xeon).", "r²SCAN single point in our DFT code (200 atoms): 3,791 s on 16 vCPUs (Intel Xeon).", "r²SCAN single point in our DFT code, 3 runs (118 to 186 atoms): 189 to 292 s each on 16 vCPUs (Intel Xeon)."]}